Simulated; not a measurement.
{"reaction": "[Pt(OH)₄(H₂O)₂] + 2 e⁻ ⇌ [Pt(OH)₄]²⁻ + 2 H₂O", "what": "Reduction of Pt(IV) with only water's ligands, at a net charge of 0, to Pt(II), with no proton", "about": "An equilibrium in water at 25 °C and infinite dilution, of the sort that decides what wet etches, cleans and polishes dissolve and keep in solution. A complex here has one central atom, and is given in its lowest form found, with whatever number of bound waters that has. Ions and ligands are crossed to fill series, so many of these species would really precipitate, polymerise or react further, or form too slowly to be seen, and none of that is considered.", "series": ["Reduction of M(IV) with only water's ligands, at a net charge of 0, to M(II), with no proton", "Reduction of Pt(IV) with only water's ligands, at a net charge of q, to Pt(II), with no proton"], "method": {"solvent": "There are two models of the water, both inside a continuum. The fuller one gives each solute 12 explicit outer waters, beyond any that are bound to its centre. The other has no outer waters. The continuum has no hydrogen bonds, and hydrates small or highly charged ions too weakly, so without outer waters a reaction that neutralises charge is often too favourable by many powers of ten.", "structures": "The learned potential OrbMol-v2, with a cheap continuum and corrections from DFT, searched the number of bound waters, the donors, the protons' places, the shape and the conformation. The lowest forms were then relaxed in B3LYP-D4 by PySCF, in C-PCM water with SMD's radii, with def2-SVP on H to F, def2-TZVP on heavier atoms (less the main groups' f functions), and diffuse functions on N, chalcogens and halogens. They were ranked by their free energy in ωB97M-V, the main method, less 8 kJ/mol for each bound water, which is our estimate of its gain from outer waters. The lowest was given outer waters, as were any close second and any likely form with one or two more bound waters, which may last only among outer ones. The lowest of those was then taken, by that method and the potential's vibrations, or by DFT's own where those were in doubt. It's used in every method. The model with no outer waters uses the form from which that cluster was begun, which needn't be its own lowest. Except under its clusters, a species is described below as it is with no outer waters.", "outer_waters": "The learned potential searched about 250 arrangements of the outer waters on that form, and B3LYP-D4 relaxed the whole of the likeliest cluster in which the solute keeps its protons and ligands. Its vibrations are from one-sided differences of DFT's forces, less the potential's estimate of their anharmonic error. A solute X has the chemical potential of X(H₂O)₁₂, less that of (H₂O)₁₂ at a twelfth of the liquid's concentration. One minimum so stands for the liquid's many arrangements. Bound waters may come off as it relaxes, which leaves more than 12 outer ones, and those further ones are subtracted at water's own chemical potential. The solute's conformation isn't searched again among the waters, so it may keep an inner hydrogen bond that they would really open. A free ligand, or an ion with only water's ligands, usually has the mean of two or three independent searches. Any CCSD(T) value with outer waters is ωB97M-V's, plus what CCSD(T) changes in the reaction without them, in which each proton is for this counted as H₃O⁺ less H₂O. There is none if a species has another form among the waters.", "free_energies": "All methods share the terms for nuclear motion: a rigid rotor with B3LYP-D4's unscaled harmonic vibrations, from differences of its forces, with Grimme's free-rotor entropy for modes under about 100 cm⁻¹. Small imaginary wavenumbers, which waters' nearly free turns often give, count as real. The terms include the spin's multiplicity and the symmetry number, which for a complex and its clusters is that of its donors on the nearest ideal polyhedron, halved if it's chiral and its ligand isn't. A linear complex has the whole molecule's, if that is larger. Other forms, conformers and orbital degeneracy aren't counted. Solutes are at 1 mol/L, and water is the pure liquid.", "stand_ins": "So it searched again, with a closed-shell element standing in for the centre, for the forms and outer waters of [Pt(OH)₄]²⁻. DFT relaxed both results with the real element, and the second was taken if it was clearly lower or a new form.", "energies": "Final energies are single points by PySCF, in the def2-TZVPD basis with density fitting, in SMD's continuum of water at 25 °C, with SMD18's radii for Br and I and at least 2 Å for each metal. Elements past Kr have def2's scalar-relativistic core potentials, and there is no other relativity, no spin–orbit coupling and no counterpoise correction. The second continuum is C-PCM, with 1.2 times the van der Waals radii (1.32 Å for H, and at least 2.4 Å for metals) and no surface tensions. The values in a vacuum are on the same structures. There most ions with two or more negative charges don't bind their last electrons, which only the basis holds in. CCSD(T) is a composite estimate of its basis limit in a vacuum, with ωB97M-V's solvation energy added: Hartree–Fock in quadruple zeta, MP2's correlation extrapolated from triple and quadruple zeta (both by PySCF), and Psi4's DLPNO-CCSD(T) less its local MP2 in triple zeta, with its normal cut-offs, but for a tight one on pairs and looser ones on triples. The bases are jun-cc-pV(n+d)Z for H, B to F and Al to Cl, cc-pwCVnZ for the d block, and aug-cc-pwCVnZ less its highest diffuse shell for the heavier p block, with core potentials from Cu on. The d block's outer cores and the heavier p block's d shells are correlated, and other cores are frozen. On 14 small reactions of ours, the local approximation was 0.014 eV (0.6% of their mean size) from canonical CCSD(T) on average, and at most 0.04 eV (3%), and bound every complex a little too weakly. ωB97M-V was repeated in def2-QZVPPD, as a check of the basis. Psi4 repeated ωB97M-V as a second code, with PCMSolver's IEF-PCM on the same spheres, in the median of five tilings. It began from PySCF's orbitals in a small basis, and took from PySCF SMD's surface tensions and any core potentials' integrals.", "water": "With outer waters, a water molecule's chemical potential is the step from (H₂O)₁₂ to (H₂O)₁₃, by the means of about 16 searches of each. Without them, it's that of one molecule in the continuum, at 55.34 mol/L.", "protons": "With outer waters, the proton's chemical potential is calculated, as the step from (H₂O)₁₂ to H⁺(H₂O)₁₂. Without them it isn't calculated: its hydration free energy is −1112.5 kJ/mol, which Tissandier and colleagues derived from measurements (as given by Kelly, Cramer and Truhlar, J. Phys. Chem. B 111, 408).", "electrons": "The electron is at the standard hydrogen electrode, with H₂ gas at 1 bar calculated in the same method.", "properties": "Charges, spins and Wiberg's bond orders are of ωB97M-V's orbitals in SMD, in intrinsic atomic orbitals that are built on the free atoms' Hartree–Fock orbitals. The frontier levels are that calculation's too, where the lowest empty one is often a diffuse state, and the dipole is about the centre of mass.", "tests": "Of 464 species that were searched again with twice the starts, 13 came out over 14 kJ/mol lower with outer waters, which is 2.5 powers of ten in a constant, and 13 as much higher. The largest fall was 25 kJ/mol. Of 925 searches of outer waters on ions that had several, 1 ended over 25 kJ/mol above their middle one, or the lower of two. Such a stray is left out, but wouldn't be noticed in a complex with a ligand, which nearly always has only one. In 189 reactions with no outer waters, ωB97M-V/def2-QZVPPD was 2.9 kJ/mol from the main method on average (4.2% of their free energies' mean size). In 189 reactions with no outer waters, ωB97M-V by Psi4 was 0.9 kJ/mol from the main method on average (1.3% of their free energies' mean size).", "runs": "The runs below include those on rival forms, whose warnings needn't apply to the forms that are used."}, "results": [{"model": "with 12 outer waters", "equation": "[Pt(OH)₄(H₂O)₂] + 2 e⁻ ⇌ [Pt(OH)₄]²⁻ + 2 H₂O", "known_error": "Against 76 potentials that were measured, or follow from measured constants, ωB97M-V's values with 12 outer waters were 0.20 V off on average (34% of their mean size), with a mean error of +0.12. The other methods' average misses were: PBE0-D3(BJ) 0.19, r²SCAN-D4 0.31, CCSD(T) 0.08 (on 12). Between like-charged cases that differ only in the ion or the ligand, the 104 changes were off by 35% of their measured mean size, and 96% of the 83 of 0.2 V or more had the right sign. Within one oxidation state, the 46 changes were off by 14% of their measured mean size, and 100% of the 35 of 0.2 V or more had the right sign. The check of ωB97M-V, whose marks were 0.3 V, 50% and 85%, was passed. For the 2 with this case's charges, the mean error was −0.18. For the 47 with only water's ligands, the mean error was +0.14, with a standard deviation of 0.27. Too few have this ion to give an error for those.", "scatter": "Independent searches of one solute's outer waters scatter by about 6 kJ/mol, which here is a standard deviation of about 0.02 in the value.", "standard potential against the hydrogen electrode, in V": {"ωB97M-V": 0.4, "PBE0-D3(BJ)": 0.45, "r²SCAN-D4": 0.22, "CCSD(T)": 0.35}, "agreement": "The 4 methods agree in sign, and span 0.23, or 58% of ωB97M-V's value. They share the structures and the model of the water, whose errors aren't in that spread."}, {"model": "with no outer waters", "equation": "[Pt(OH)₄(H₂O)₂] + 2 e⁻ ⇌ [Pt(OH)₄]²⁻ + 2 H₂O", "known_error": "Against 76 potentials that were measured, or follow from measured constants, ωB97M-V's values with no outer waters were 0.47 V off on average (83% of their mean size), with a mean error of +0.43. The other methods' average misses were: PBE0-D3(BJ) 0.36, r²SCAN-D4 0.27, LC-ωPBE-D3(BJ) 0.44, CCSD(T) 0.29 (on 12). Between like-charged cases that differ only in the ion or the ligand, the 104 changes were off by 29% of their measured mean size, and 99% of the 83 of 0.2 V or more had the right sign. Within one oxidation state, the 46 changes were off by 18% of their measured mean size, and 100% of the 35 of 0.2 V or more had the right sign. The check of ωB97M-V, whose marks were 0.3 V, 50% and 85%, was missed. For the 2 with this case's charges, the mean error was −0.12. For the 47 with only water's ligands, the mean error was +0.43, with a standard deviation of 0.37. Too few have this ion to give an error for those.", "standard potential against the hydrogen electrode, in V": {"ωB97M-V": 0.51, "PBE0-D3(BJ)": 0.32, "r²SCAN-D4": 0.13, "LC-ωPBE-D3(BJ)": 0.33, "CCSD(T)": 0.36}, "agreement": "The 5 methods agree in sign, and span 0.38, or 75% of ωB97M-V's value. They share the structures and the model of the water, whose errors aren't in that spread.", "in_another_continuum": {"ωB97M-V in C-PCM": 0.35}, "repeats": {"ωB97M-V": 0.508, "ωB97M-V/def2-QZVPPD": 0.477, "ωB97M-V by Psi4": 0.515}}], "free_energy's_parts_kJ_per_mol, with H₂ as the reductant": {"ωB97M-V energy in a vacuum": 3098.1, "ωB97M-V SMD solvation": -859.7, "the protons' cited hydration": -2225.1, "B3LYP-D4 nuclear motion, with spin and symmetry": -111.3, "total with no outer waters": -98.0, "ωB97M-V change to the model with outer waters": 20.9, "total with 12 outer waters": -77.0}, "second_search": {"about": "The species were searched again, with twice the starts and other random numbers, and their outer waters once more. The record's other values are the first search's.", "equation": "[Pt(OH)₄(H₂O)₂] + 2 e⁻ ⇌ [Pt(OH)₄]²⁻ + 2 H₂O", "ωB97M-V's standard potential against the hydrogen electrode, in V": {"with 12 outer waters": 0.42, "with no outer waters": 0.51}, "ωB97M-V_free_energy_above_the_first_search's_form_with_no_outer_waters_kJ_per_mol": {"[Pt(OH)₄(H₂O)₂]": 0.1, "[Pt(OH)₄]²⁻": -0.9}}, "species": [{"species": "[Pt(OH)₄(H₂O)₂]", "spin": "singlet", "spins_tried": ["singlet"], "coordination_number": 6, "shape": "octahedral", "opposite_each_other": ["H₂O and OH", "H₂O and OH", "OH and OH"], "bonds_to_the_centre": [{"donor": "OH", "B3LYP-D4_lengths_Å": [1.96, 1.961, 2.013, 2.013], "ωB97M-V_bond_orders": [0.61, 0.61, 0.46, 0.46]}, {"donor": "H₂O", "B3LYP-D4_lengths_Å": [2.11, 2.11], "ωB97M-V_bond_orders": [0.27, 0.27]}], "ωB97M-V_charges_e": {"Pt": 1.73, "H₂O, on average": 0.2, "OH, on average": -0.53}, "most_positive_proton": {"on": "O", "ωB97M-V_charge_e": 0.446, "B3LYP-D4_bond_length_Å": 0.976}, "ωB97M-V_levels_eV": {"highest filled": -9.927, "lowest empty": 0.267}, "ωB97M-V_dipole_D": 5.08, "ωB97M-V_SMD_solvation_energy_kJ_per_mol": -150.3, "CCSD_T1_diagnostic": 0.0178, "B3LYP-D4_zero_point_energy_kJ_per_mol": 275.7, "symmetry_number": 2, "searched": {"relaxations by the learned potential": 264, "constitutions ranked by DFT": 6, "forms that DFT began to relax": 5}, "B3LYP-D4_harmonic_wavenumbers_cm⁻¹": "96 136 152 158 160 184 196 208 215 219 232 238 244 252 256 409 411 534 561 610 610 668 673 780 785 958 966 1039 1044 1590 1592 3683 3685 3744 3747 3752 3754 3774 3777", "B3LYP-D4_atoms_Å": "Pt 0.000 0.000 0.000; O 1.842 -0.725 -0.729; O 1.034 0.923 1.591; O 0.274 1.637 -1.138; O -1.676 0.752 0.686; O -0.926 -0.925 -1.460; O -0.191 -1.635 1.158; H 1.762 -0.974 -1.669; H 2.072 -1.550 -0.261; H 1.382 1.786 1.297; H 0.418 1.128 2.319; H -0.513 2.193 -1.024; H -2.118 0.014 1.138; H -1.083 -0.240 -2.131; H -0.702 -2.282 0.647", "its_clusters_with_outer_waters": [{"hydrogen_bonds_given_to_the_outer_waters": 7, "hydrogen_bonds_taken_from_them": 9, "ωB97M-V_charge_on_them_e": -0.14, "B3LYP-D4_bonds_to_the_centre_Å": {"OH": [1.979, 1.993, 2.022, 2.022], "H₂O": [2.074, 2.089]}, "ωB97M-V_chemical_potential_less_that_with_no_outer_waters_kJ_per_mol": -37.2}, {"hydrogen_bonds_given_to_the_outer_waters": 7, "hydrogen_bonds_taken_from_them": 8, "ωB97M-V_charge_on_them_e": -0.11, "B3LYP-D4_bonds_to_the_centre_Å": {"OH": [1.987, 1.99, 2.021, 2.023], "H₂O": [2.07, 2.08]}, "ωB97M-V_chemical_potential_less_that_with_no_outer_waters_kJ_per_mol": -41.6}, {"hydrogen_bonds_given_to_the_outer_waters": 5, "hydrogen_bonds_taken_from_them": 8, "ωB97M-V_charge_on_them_e": -0.11, "B3LYP-D4_bonds_to_the_centre_Å": {"OH": [1.981, 1.986, 2.012, 2.028], "H₂O": [2.068, 2.076]}, "ωB97M-V_chemical_potential_less_that_with_no_outer_waters_kJ_per_mol": -37.9}], "the_first_cluster's_B3LYP-D4_atoms_Å": "Pt 0.000 0.000 0.000; O 1.890 -0.266 -0.850; O 1.007 0.938 1.551; O -0.174 1.743 -1.010; O -1.789 0.360 0.767; O -0.862 -0.979 -1.507; O 0.247 -1.712 1.047; H 1.770 -0.545 -1.817; H 2.374 -1.010 -0.372; H 1.278 1.862 1.255; H 0.472 1.044 2.395; H -1.119 1.950 -1.085; H -2.127 -0.447 1.222; H -1.676 -0.481 -1.732; H -0.374 -2.375 0.688; O -0.555 -1.550 3.584; H -0.196 -1.595 2.652; H -0.571 -0.589 3.780; O -2.915 -1.888 2.036; H -2.195 -1.898 2.703; H -2.611 -2.490 1.326; O -0.403 1.245 3.774; H -1.137 1.805 3.406; H 0.023 1.765 4.473; O -1.874 -3.155 -0.271; H -1.555 -2.434 -0.876; H -1.681 -3.993 -0.715; O 1.529 3.255 0.411; H 2.339 3.033 -0.098; H 0.808 2.922 -0.184; O 1.241 2.007 -3.302; H 0.657 1.933 -2.501; H 2.121 2.157 -2.910; O -3.322 0.561 -1.475; H -4.085 -0.034 -1.428; H -2.913 0.528 -0.574; O 1.484 -2.659 5.065; H 2.231 -2.049 4.975; H 0.757 -2.241 4.540; O 1.183 -0.775 -3.308; H 1.199 0.190 -3.517; H 0.304 -0.910 -2.876; O -2.314 2.460 2.325; H -2.121 1.731 1.672; H -1.987 3.271 1.907; O 2.786 -2.269 0.586; H 1.844 -2.212 0.912; H 3.340 -1.992 1.332; O 3.403 2.084 -1.308; H 4.364 1.976 -1.239; H 3.021 1.210 -1.081"}, {"species": "[Pt(OH)₄]²⁻", "spin": "singlet", "spins_tried": ["singlet"], "coordination_number": 4, "shape": "square planar", "bonds_to_the_centre": [{"donor": "OH", "B3LYP-D4_lengths_Å": [2.049, 2.049, 2.05, 2.05], "ωB97M-V_bond_orders": [0.42, 0.42, 0.42, 0.42]}], "ωB97M-V_charges_e": {"Pt": 0.78, "OH, on average": -0.69}, "most_positive_proton": {"on": "O", "ωB97M-V_charge_e": 0.364, "B3LYP-D4_bond_length_Å": 0.968}, "ωB97M-V_levels_eV": {"highest filled": -7.567, "lowest empty": 1.099}, "ωB97M-V_dipole_D": 0.08, "ωB97M-V_SMD_solvation_energy_kJ_per_mol": -948.4, "CCSD_T1_diagnostic": 0.0193, "B3LYP-D4_zero_point_energy_kJ_per_mol": 131.6, "B3LYP-D4_symmetric_stretch_of_the_bonds_to_the_centre_cm⁻¹": 516, "symmetry_number": 8, "searched": {"relaxations by the learned potential": 528, "constitutions ranked by DFT": 7, "forms that DFT began to relax": 11}, "B3LYP-D4_harmonic_wavenumbers_cm⁻¹": "97 146 153 158 167 181 206 208 209 464 465 502 516 813 830 864 865 3787 3788 3788 3789", "B3LYP-D4_atoms_Å": "Pt 0.000 0.000 0.000; O -0.683 -0.450 1.879; O -0.785 1.886 0.162; O 0.783 -1.887 -0.164; O 0.682 0.449 -1.880; H -0.457 -1.376 2.049; H -1.202 1.949 1.034; H 1.193 -1.950 -1.039; H 0.424 1.363 -2.065", "its_clusters_with_outer_waters": [{"hydrogen_bonds_given_to_the_outer_waters": 4, "hydrogen_bonds_taken_from_them": 8, "ωB97M-V_charge_on_them_e": -0.73, "B3LYP-D4_bonds_to_the_centre_Å": {"OH": [2.045, 2.049, 2.049, 2.05]}, "ωB97M-V_chemical_potential_less_that_with_no_outer_waters_kJ_per_mol": -44.7}, {"hydrogen_bonds_given_to_the_outer_waters": 4, "hydrogen_bonds_taken_from_them": 8, "ωB97M-V_charge_on_them_e": -0.75, "B3LYP-D4_bonds_to_the_centre_Å": {"OH": [2.046, 2.049, 2.05, 2.051]}, "ωB97M-V_chemical_potential_less_that_with_no_outer_waters_kJ_per_mol": -58.2}, {"hydrogen_bonds_given_to_the_outer_waters": 3, "hydrogen_bonds_taken_from_them": 8, "ωB97M-V_charge_on_them_e": -0.82, "B3LYP-D4_bonds_to_the_centre_Å": {"OH": [2.043, 2.046, 2.047, 2.048]}, "ωB97M-V_chemical_potential_less_that_with_no_outer_waters_kJ_per_mol": -47.5}], "the_first_cluster's_B3LYP-D4_atoms_Å": "Pt 0.000 0.000 0.000; O -0.538 -0.213 1.961; O -0.259 2.025 0.176; O 0.209 -2.029 -0.197; O 0.509 0.215 -1.974; H -0.292 -1.106 2.259; H -0.046 2.268 1.095; H 0.952 -2.177 -0.810; H 0.785 1.136 -2.122; O 4.817 -0.907 -2.536; H 4.808 -0.160 -3.152; H 3.871 -1.203 -2.487; O 1.414 -3.276 -4.511; H 0.997 -4.094 -4.199; H 0.677 -2.758 -4.927; O -1.596 -0.725 -3.301; H -1.808 -1.494 -2.724; H -0.815 -0.300 -2.837; O -1.953 -2.825 -1.484; H -1.765 -3.700 -1.852; H -1.118 -2.565 -0.980; O 0.252 2.047 3.146; H 0.025 1.143 2.790; H -0.603 2.371 3.498; O -0.543 -1.700 -5.568; H -1.243 -2.169 -6.046; H -0.981 -1.339 -4.745; O -3.037 0.711 2.176; H -3.096 1.259 1.361; H -2.134 0.286 2.109; O 1.093 3.146 -1.780; H 2.018 3.237 -1.509; H 0.617 2.792 -0.968; O -2.418 2.705 3.925; H -2.641 2.422 4.825; H -2.714 1.958 3.339; O 2.239 -1.750 -2.326; H 1.937 -2.280 -3.098; H 1.624 -0.959 -2.275; O 0.382 -3.061 2.214; H 1.306 -3.020 2.503; H 0.391 -2.726 1.265; O -2.865 2.335 -0.112; H -3.080 3.255 0.098; H -1.863 2.270 -0.023"}], "run_times": ["a search by a learned potential (OrbMol-v2, with a cheap continuum), with single points by B3LYP-D4 in C-PCM water in PySCF, 3 runs (3 to 15 atoms): 18 to 106 s each on 8 vCPUs (AMD EPYC).", "relaxation of the likeliest forms by B3LYP-D4 in C-PCM water, in PySCF, 2 runs (15 atoms): 292 to 330 s each on 8 vCPUs (AMD EPYC).", "a search by a learned potential (OrbMol-v2, with a cheap continuum), with single points and forces by B3LYP-D4 in C-PCM water in PySCF, 2 runs (12 to 15 atoms): 90 to 138 s each on 8 vCPUs (AMD EPYC).", "relaxation of the likeliest forms by B3LYP-D4 in C-PCM water, in PySCF, 7 runs (3 to 9 atoms): 17 to 264 s each on 4 vCPUs (AMD EPYC, Intel Xeon).", "vibrations by B3LYP-D4 in C-PCM water, in PySCF, 4 runs (2 to 9 atoms): 5 to 145 s each on 4 vCPUs (AMD EPYC, Intel Xeon).", "def2-TZVPD single points in PySCF, in four functionals in SMD water, and in ωB97M-V also in C-PCM and a vacuum, 17 runs (2 to 15 atoms): 5 to 361 s each on 4 vCPUs (AMD EPYC, Intel Xeon).", "vibrations by B3LYP-D4 in C-PCM water, in PySCF, 2 runs (15 atoms): 158 to 176 s each on 16 vCPUs (AMD EPYC).", "a search of outer waters by a learned potential (OrbMol-v2, with a cheap continuum), 8 runs (45 to 51 atoms): 462 to 945 s each on 32 vCPUs (AMD EPYC, Intel Xeon).", "relaxation with outer waters by B3LYP-D4 in C-PCM water, in PySCF, 12 runs (45 to 51 atoms): 370 to 1,081 s each on 16 vCPUs (AMD EPYC, Intel Xeon).", "vibrations with outer waters by B3LYP-D4 in C-PCM water, in PySCF, 12 runs (45 to 51 atoms): 1,470 to 2,205 s each on 32 vCPUs (AMD EPYC, Intel Xeon).", "def2-TZVPD single points in PySCF, in three functionals in SMD water, 8 runs (45 to 51 atoms): 701 to 1,348 s each on 16 vCPUs (AMD EPYC, Intel Xeon).", "a search by a learned potential (OrbMol-v2, with a cheap continuum and a closed-shell stand-in for the centre), with single points by B3LYP-D4 in C-PCM water in PySCF (9 atoms): 43 s on 8 vCPUs (Intel Xeon).", "a search by a learned potential (OrbMol-v2, with a cheap continuum and a closed-shell stand-in for the centre), with single points and forces by B3LYP-D4 in C-PCM water in PySCF (9 atoms): 80 s on 8 vCPUs (AMD EPYC).", "a search of outer waters by a learned potential (OrbMol-v2, with a cheap continuum), with a closed-shell stand-in for the centre, 4 runs (45 atoms): 497 to 1,045 s each on 32 vCPUs (AMD EPYC, Intel Xeon).", "a search by a learned potential (OrbMol-v2, with a cheap continuum), with single points by B3LYP-D4 in C-PCM water in PySCF, 2 runs (12 to 15 atoms): 132 to 177 s each on 16 vCPUs (AMD EPYC).", "a search by a learned potential (OrbMol-v2, with a cheap continuum), with single points and forces by B3LYP-D4 in C-PCM water in PySCF, 2 runs (12 to 15 atoms): 80 to 128 s each on 16 vCPUs (AMD EPYC).", "a search by a learned potential (OrbMol-v2, with a cheap continuum and a closed-shell stand-in for the centre), with single points and forces by B3LYP-D4 in C-PCM water in PySCF, 2 runs (9 atoms): 50 to 85 s each on 16 vCPUs (AMD EPYC).", "relaxation by B3LYP-D4 in C-PCM water, in PySCF (2 atoms): 17 s on 4 vCPUs (AMD EPYC).", "ωB97M-V/def2-QZVPPD single point in SMD water, in PySCF, 4 runs (2 to 15 atoms): 5 to 216 s each on 4 vCPUs (AMD EPYC)."]}